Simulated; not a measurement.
{"formula": "Zr2RuPtSb2", "space_group": "I-42d", "property": "Seebeck coefficient against doping and temperature", "of": {"carriers": "electrons"}, "method": {"name": "Boltzmann equation at a constant relaxation time, on r²SCAN's bands with spin–orbit coupling", "program": "The DFT code and BoltzTraP2 26.3.1", "known_error": "In our only tests with gaps over 1 eV in r²SCAN, on three oxides and TiCoSb, whose gaps reach 2.2 eV, it fell short of all 14 measured coefficients, typically by a third."}, "notes": ["In an intermetallic compound of a transition metal, HSE06 can make the gap far too wide.", "Each mass is that of one parabolic band with as many electrons and the same conductivity or Seebeck coefficient.", "The values without an axis are for grains of all orientations side by side.", "While one sign of carrier conducts, the coefficient depends on how the relaxation time changes with energy, and not on its length. The second set of values has scattering in proportion to the density of states, which in doped crystals missed measurements by more, nearly always falling short, and sometimes had the wrong sign.", "Doping only moves the Fermi level in the static crystal's bands, which is crude at 10²¹ per cm³. Phonon drag and polarons are left out, and whether the crystal can be so doped or so heated isn't calculated.", "The remaining notes are on the crystal's structure and ground state.", "The gap in r²SCAN is typically 20 to 30% too narrow, by our tests."], "caution": "Some of these results are doubtful; see the notes after them.", "structure": {"cell": {"a": 6.347, "c": 12.655}, "sites": [["Zr", "8d", 0.2464, 0.25, 0.125], ["Ru", "4a", 0, 0, 0], ["Pt", "4b", 0, 0, 0.5], ["Sb", "8d", 0.7597, 0.25, 0.125]], "relaxed_in": "r²SCAN", "starting_structure": "a calculated one from the Open Quantum Materials Database"}, "values": {"net_doping_per_cm3": [1e+18, 1e+19, 1e+20, 1e+21], "seebeck_coefficient_microvolt_per_K": {"300 K": [-572, -376, -191, -74], "600 K": [-684, -486, -293, -133], "900 K": [-728, -552, -357, -179]}, "seebeck_coefficient_with_scattering_by_density_of_states_microvolt_per_K": {"300 K": [-513, -317, -137, -26], "600 K": [-608, -410, -217, -60], "900 K": [-648, -469, -273, -97]}, "seebeck_coefficient_by_axis_microvolt_per_K": {"a": {"300 K": [-574, -378, -192, -74], "600 K": [-685, -487, -294, -133], "900 K": [-730, -553, -357, -178]}, "c": {"300 K": [-565, -368, -186, -73], "600 K": [-679, -481, -289, -134], "900 K": [-719, -551, -356, -180]}}, "conductivity_over_relaxation_time_1e18_per_ohm_m_s": {"300 K": [0.022, 0.22, 2.1, 18], "600 K": [0.019, 0.19, 1.9, 17], "900 K": [0.017, 0.16, 1.6, 15]}, "conductivity_over_relaxation_time_by_axis_1e18_per_ohm_m_s": {"a": {"300 K": [0.026, 0.26, 2.6, 22], "600 K": [0.023, 0.23, 2.3, 20], "900 K": [0.02, 0.2, 2.0, 18]}, "c": {"300 K": [0.014, 0.13, 1.3, 9.8], "600 K": [0.011, 0.11, 1.1, 9.3], "900 K": [0.0096, 0.094, 0.92, 8.2]}}, "undoped_seebeck_coefficient_microvolt_per_K": {"600 K": 185, "900 K": 104}, "undoped_seebeck_coefficient_with_scattering_by_density_of_states_microvolt_per_K": {"600 K": 217, "900 K": 19}, "undoped_seebeck_coefficient_by_axis_microvolt_per_K": {"a": {"600 K": 118, "900 K": 67}, "c": {"600 K": 400, "900 K": 231}}, "undoped_conductivity_over_relaxation_time_1e18_per_ohm_m_s": {"600 K": 2.5e-05, "900 K": 0.0036}, "undoped_conductivity_over_relaxation_time_by_axis_1e18_per_ohm_m_s": {"a": {"600 K": 2.8e-05, "900 K": 0.0042}, "c": {"600 K": 1.8e-05, "900 K": 0.0024}}, "undoped_carriers_of_each_sign_per_cm3": {"600 K": 560000000000000.0, "900 K": 1e+17}, "fermi_level_above_the_conduction_band_bottom_eV": {"300 K": [-0.11, -0.05, 0.02, 0.16], "600 K": [-0.28, -0.16, -0.03, 0.14], "900 K": [-0.48, -0.3, -0.11, 0.1]}, "conductivity_mass_in_electron_masses": {"300 K": [1.3, 1.3, 1.3, 1.6], "600 K": [1.5, 1.5, 1.5, 1.7], "900 K": [1.7, 1.7, 1.7, 1.9]}, "seebeck_mass_in_electron_masses": {"300 K": [1.8, 1.9, 1.9, 2.6], "600 K": [2.2, 2.2, 2.2, 2.6], "900 K": [2.4, 2.4, 2.5, 2.6]}, "highest_power_factor_over_relaxation_time_1e10_W_per_m_K2_s": {"300 K": 10, "600 K": 30, "900 K": 46}, "doping_at_that_power_factor_per_cm3": {"300 K": 1e+21, "600 K": 1e+21, "900 K": 1e+21}, "seebeck_coefficient_at_that_power_factor_microvolt_per_K": {"300 K": -74, "600 K": -133, "900 K": -179}, "with_a_coefficient_of_at_least_100_microvolt_per_K": {"highest_power_factor_over_relaxation_time_1e10_W_per_m_K2_s": {"300 K": 9.0}, "doping_at_that_power_factor_per_cm3": {"300 K": 5e+20}, "seebeck_coefficient_at_that_power_factor_microvolt_per_K": {"300 K": -100}}, "gap_of_these_bands_eV": 1.32}, "ground_state": {"method": "r²SCAN", "program": "dft", "energy_above_hull_meV_per_atom": 0, "magnetic_order": "none"}, "notes_on_the_results": {"notes": ["The undoped crystal's own electrons and holes change the coefficient by 10 μV/K or more up to 10¹⁸ per cm³ at 900 K, and the second set's often at heavier doping and lower temperature too. Those values hang on the gap, and on giving electrons and holes the same relaxation time. HSE06 gives these bands a gap of 1.59 eV.", "The bands have a gap of 1.32 eV, against a gap of 1.43 eV without spin–orbit coupling.", "Within 0.3 eV of their bottom, the conduction bands have minima at a point near k = (0, 0, 0.81) (2 valleys), at the zone-boundary point k = (0, 0, 1) (one valley, 0.03 eV higher), at Γ (one valley, 0.13 eV higher), at the zone-boundary point k = (0, 0, 1) (one valley, shared by 2 bands, 0.16 eV higher) and further off at other points. Here k is in the reciprocal axes of the conventional cell. Valleys with a barrier of under 15 meV between them count as one. Where two bands cross, the interpolation can make the crossing look like a valley.", "The sums count the calculated bands' states within 1.2 eV of the band edges, with BoltzTraP2's limit on the Fermi function's argument (fd._FD_XMAX) set to 60. For the second set, our script finds the mean squared velocity at each energy in bins of 0.005 meV, on up to eight randomly shifted k-meshes.", "BoltzTraP2 interpolated the bands from 146 k-points that symmetry leaves distinct, and misses further points near the edges by about 2 meV. As a check, the sums were repeated with those further points in the interpolation, with other random shifts. That changes the given tables of Seebeck coefficients and conductivities by 8% or less, with a coefficient's size taken as at least 86 μV/K and at most 500.", "The undoped values hang on the gap, and the coefficient above all on the assumption that electrons and holes have the same relaxation time. At 600 K they hold only for a perfect crystal, since a real one's defects can outnumber so few carriers. At 300 K so few carriers cross the gap that they aren't given.", "The highest power factor is sought among the dopings of 10¹⁷ to 10²¹ per cm³ that give the coefficient the carriers' own sign, and leave the Fermi level within 0.5 eV of the gap. At 300, 600 and 900 K it is still rising at one of those limits. At 300 K its coefficient is under 100 μV/K in size, so the carriers' own conduction of heat would leave a poor thermoelectric."]}, "run_times": {"this_property": ["r²SCAN+SOC single point with band energies, 3 runs (12 atoms, 36 k-points): from 21 s (bands at 20 k-points) to 60 s (bands at 93 k-points) on 16 vCPUs (AMD EPYC), summing to 1.9 min.", "BoltzTraP2, band interpolation and Boltzmann transport, 2 runs (12 atoms, 36 bands): 42 s (178 irreducible k-points) and 45 s (146 irreducible k-points) on 4 vCPUs (AMD EPYC).", "BoltzTraP2, band interpolation and search for valleys (12 atoms, 36 bands, 146 irreducible k-points): 3 s on 4 vCPUs (Intel Xeon).", "Together these used 37 vCPU-minutes."]}}